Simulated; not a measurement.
{"formula": "LaHAt2", "space_group": "P6_3/mmc", "property": "refractive index and optical absorption", "method": {"name": "r²SCAN+rVV10 by independent particles, moved to HSE06's gap, without excitons, local fields, phonons or spin–orbit coupling", "program": "dft", "known_error": "In our tests on 54 crystals with direct gaps over 1.2 eV, it missed the refractive index measured below the gap by 3% on average, while Abbe numbers were about a quarter too high, and absorption near the edge was often only half the measured."}, "notes": ["Local fields would lower the index and the absorption most for light polarised perpendicular to its layers. In our tests on four layered semiconductors, that index less the one within the layers was 0.2 to 0.6 too high, so a large birefringence may be half the real one, and a small one many times too small or of the wrong sign. If p, d or f levels of At form a band edge, spin–orbit coupling mixes them, which can brighten a weak or forbidden transition, though not one that parity forbids. r²SCAN+rVV10 misplaces the f levels of La, so the transitions from or to them are unreliable.", "The onsets rest on HSE06's gap, which is too narrow in such halides, and leave out excitons, which lower a real edge and so take back part of that error. In our tests on five, that gap lay from 1.5 eV under the measured edge of absorption to 0.3 above it.", "The remaining notes are on the crystal's structure and ground state.", "Nearly all the compounds of At from which the hull is built are copies of like elements' compounds, so a missing competing phase is likelier than usual.", "Spin–orbit coupling, left out unless a result names it, is strong in At. In our r²SCAN tests it raised four astatides' formation energies by 0.2 eV per At atom, lowered KAtF₄'s by as much, and narrowed the astatides' gaps by up to 0.9 eV.", "The gap in r²SCAN+rVV10 is typically 20 to 30% too narrow, by our tests.", "With spin–orbit coupling a gap in r²SCAN+rVV10 is usually too narrow, so it needn't be nearer the real one than the gap without."], "caution": "Some of these results are doubtful; see the notes after them.", "values": {"refractive_index_at_long_wavelengths": 2.38, "electronic_permittivity": 5.67, "refractive_index_at_589_nm": 2.52, "refractive_index_at_589_nm_by_polarisation": {"across c": 2.51, "along c": 2.53}, "birefringence_at_long_wavelengths": 0.022, "birefringence_at_589_nm": 0.019, "abbe_number": 14, "onset_of_direct_absorption_at_1_per_μm_eV": 3.65, "onset_above_band_gap_eV": 0.14, "onset_of_direct_absorption_at_10_per_μm_eV": 3.89, "direct_absorption_at_589_nm_per_μm": 0, "efficiency_of_an_ideal_solar_cell_0.5_μm_thick_by_direct_absorption_percent": 0.7}, "structure": {"cell": {"a": 4.262, "c": 16.044}, "sites": [["La", "2b", 0, 0, 0.25], ["H", "2c", "1/3", "2/3", 0.25], ["At", "4f", "1/3", "2/3", 0.6079]], "relaxed_in": "r²SCAN+rVV10", "starting_structure": "a guess, made by putting other elements into another crystal's structure, with its cell estimated from like compounds, by learned potentials and a fit to DFT's volumes"}, "ground_state": {"method": "r²SCAN+rVV10", "program": "dft", "energy_above_hull_meV_per_atom": 0, "magnetic_order": "none"}, "notes_on_the_results": {"notes": ["Every transition is moved up by 0.52 eV, which makes the least direct gap 3.55 eV, as in HSE06. The band gap in HSE06 is 3.51 eV, and without phonons nothing is absorbed between the two.", "The transition across r²SCAN+rVV10's least direct gap, at Γ, is forbidden or nearly so: its Kane energy 2|p|²/m is under 0.01 eV. The first transition at that point whose mean Kane energy is 1 eV or more lies 0.22 eV higher.", "The polarisations' onsets lie close together: their spread, from where one reaches 1 per μm to where all do, is 0.07 eV.", "Up to 11 eV, the mean ε₂, smoothed by 0.1 eV, has peaks of 7.9 at 4.6 eV, 11 at 6.1 eV and 4.6 at 8.9 eV.", "Spin–orbit coupling, which is left out, narrows the least direct gap by 0.73 eV, and may move the onsets by as much. A solar cell's efficiency could be far from this one."]}, "run_times": {"this_property": ["HSE06 single point with band energies (8 atoms, 50 k-points, bands at 6 k-points): 46 s on 16 vCPUs (Intel Xeon).", "r²SCAN+rVV10 single point with independent-particle optics, 2 runs (8 atoms, 98 k-points): 30 s (1 k-point for the optics, 43 empty bands) and 7.0 min (69 empty bands, k·p interpolation between the k-points) on 4 vCPUs (Intel Xeon).", "Together these used 42 vCPU-minutes."]}}